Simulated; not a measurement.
{"formula": "Th2AmO6", "space_group": "P-3m1", "property": "magnetic ground state among collinear orders", "method": {"name": "r²SCAN", "program": "dft", "known_error": "On compounds of Ce, Yb and the actinides in our tests, it told rightly whether a magnet has a net moment or is an antiferromagnet in 29 of 41, and gave moments to 30 of 43 that have no magnetic order."}, "notes": ["The moments are spins alone, and a site's is that within a sphere whose radius is about 0.4 of its atom's shortest bond.", "A label such as O1 counts that element's sites, in the structure's order.", "The values with spin–orbit coupling rest on a further run, with no atom moved and the spins started along c. All the others leave it out.", "Nearly all the compounds of Am from which the hull is built are copies of like elements' compounds, so a missing competing phase is likelier than usual.", "A partly filled 5f shell has several states in r²SCAN, and a calculation can end in one that is up to 0.1 eV per atom above the lowest, with another gap and another ranking of the magnetic orders. In our tests against measurement, r²SCAN bound trivalent americium too weakly, by about 0.8 eV for each Am atom, and tetravalent by 0.4. So it can make americium divalent where it really isn't.", "The moments on americium are the spins alone, without the orbital moment, which opposes the spin and is usually as large or larger. The real moments on americium, and their order, may be quite different, or they may vanish.", "r²SCAN puts the filled 5f levels of americium too high and the empty ones too low, so the real gap may be much wider than r²SCAN's, as it was by 1.5 to 2 eV in our tests of three dioxides.", "The nearest spins form triangles, whose three spins can't all be opposed. So a non-collinear order, which this search leaves out, may be lower."], "caution": "Some of these results are doubtful; see the notes after them.", "values": {"magnetic_order": "antiferromagnetic", "kind_of_order_is_decided_in_this_method": true, "net_moment_μB_per_formula_unit": 0.0, "site_moments_μB": {"Am": [4.68, -4.68], "O1": [0.03, -0.03]}, "with_spin_orbit": {"sizes_of_spin_moments_μB": {"Am": 4.47}}, "without_it_on_the_same_k_points": {"sizes_of_spin_moments_μB": {"Am": 4.68}}}, "structure": {"cell": {"a": 3.939, "c": 9.464}, "sites": [["Th", "2d", "1/3", "2/3", 0.3273], ["Am", "1a", 0, 0, 0], ["O", "2c", 0, 0, 0.2408], ["O", "2d", "1/3", "2/3", 0.0767], ["O", "2d", "1/3", "2/3", 0.5867]], "relaxed_in": "r²SCAN", "starting_structure": "a guess, made by putting other elements into another crystal's structure, with its cell estimated from like compounds, by learned potentials and a fit to DFT's volumes"}, "ground_state": {"method": "r²SCAN", "program": "dft", "energy_above_hull_meV_per_atom": 28}, "notes_on_the_results": {"notes": ["By their coarse meshes of k-points, the list's energies can be several meV off.", "Spins are opposed in 2/3 of the Am–Am pairs at 3.94 Å. The spins form alternating (100) layers, 3.4 Å apart.", "This is the lowest state found from ten collinear starts. The list's distances and energies, per Am, are from rougher runs with fewer k-points, on the structure relaxed from parallel spins. With the two compared states relaxed and with the full k-points, this state lies 2.1 meV per Am below parallel spins. The list leaves out further states, from +62 up. In the list, the states at 0, 0.0 and +43 are metals.", "This order ends lower than in the list, after a relaxation that strains the crystal by up to 2.1%.", "The starting structure's symmetry leaves electrons in a partly filled degenerate level, which this order's lower symmetry splits. Parallel spins weren't found with the same distortion, so the small difference between the two may hold more than a coupling of the spins.", "Spin–orbit coupling, which the search of orders leaves out, splits an f shell's levels by itself, so the real crystal may gain nothing by distorting."]}}